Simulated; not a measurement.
{"formula": "ScSb3Te6", "space_group": "R-3m", "property": "doping limits", "method": {"name": "r²SCAN+rVV10 supercells of the charged native defects, at one k-point, corrected for their size, and set against HSE06's band edges, with the energies of some that come near setting a limit from a larger supercell of 120 atoms", "program": "VASP 6.6.1, with our DFT code for the band edges and the permittivity, and pydefect 0.10.1 for the correction", "known_error": "Where two crystals' limits differed by 0.75 eV or more, the one with the lower value had reached the higher measured carrier density in 26 of 26 p-type pairs, mostly against three oxides, and 36 of 47 n-type ones, and in wide gaps the limits can be too hopeful by 0.7 eV or more."}, "notes": ["A limit is the Fermi level at which the first of these native defects costs nothing, and says nothing of whether a dopant dissolves or is shallow.", "The remaining notes are on the crystal's structure and ground state.", "Without spin–orbit coupling, a narrow gap in r²SCAN+rVV10 of a compound of Sb, Te, Hg or Tl can be too wide as well as too narrow."], "caution": "Some of these results are doubtful; see the notes after them.", "structure": {"cell": {"a": 8.486, "c": 31.159}, "sites": [["Sc", "6c", 0, 0, 0.3897], ["Sb", "18h", 0.166, 0.834, 0.9348], ["Te", "3a", 0, 0, 0], ["Te", "6c", 0, 0, 0.2133], ["Te", "9e", 0.5, 0, 0], ["Te", "18h", 0.1575, 0.8425, 0.5524]], "relaxed_in": "r²SCAN+rVV10", "starting_structure": "an ordered model of a disordered alloy, made by putting other elements into a structure from the Materials Project or the Crystallography Open Database and relaxing it with the learned potential PET-OMat"}, "values": {"host_band_gap_eV": 0.98, "p_type_limit_above_valence_band_eV": -0.12, "n_type_limit_below_conduction_band_eV": 0.34, "growth_for_these_limits": "the best for each doping"}, "ground_state": {"method": "r²SCAN+rVV10", "program": "our DFT code", "energy_above_hull_meV_per_atom": 8, "magnetic_order": "none"}, "notes_on_the_results": {"notes": ["The limits are from vacancies of Sc, Sb and Te; interstitial Sc, Sb and Te; the antisites Te on Sc, Te on Sb, Sc on Te, Sb on Sc and Sb on Te. Of the sites of Te, only three were calculated. Net charges are in brackets, with any spin. With its electrons paired, each is taken at its usual charges, or, if it has none, at growing charges of both signs, up to one that is too great for it, and beyond 4 only as far as its ions' full charges lead. Unpaired electrons are tried where one of those states has a level for them. A listed state needn't be the defect's stable one anywhere in the gap, and at a high charge may include carriers that the host traps beside it. The supercell has 60 atoms, and its images lie 11.5 Å apart. There, at one mean-value k-point, away from Γ, VASP relaxed 105 defect structures with PBEsol, and then, with r²SCAN+rVV10, each defect's best at each charge that it held. A relaxation stops, often at its first step in the second functional, once it is predicted to gain under 4 meV more in the first or 8 meV in the second, and that gain is counted. One that runs out of steps may have up to 50 meV left. The size correction (after Kumagai and Oba) uses a static permittivity of 17 to 76 by axis.", "Aligned by the mean electrostatic potential, HSE06's valence-band top lies 0.12 eV below r²SCAN+rVV10's, and its conduction-band bottom 0.17 eV above r²SCAN+rVV10's, whose gap is 0.69 eV with the supercell's settings. These values leave out spin–orbit coupling, which narrows the ground state's gap by 0.08 eV. The chemical potentials are bounded by the crystal's competing phases, calculated in our DFT code with r²SCAN+rVV10 at 0 K. Any lower form of its own formula is ignored. These energies put the crystal 8 meV per atom above its competing phases of other formulas, which is within the functional's error, so it is taken as level with them, which narrows the chemical potentials' range or fixes them.", "With r²SCAN+rVV10, VASP also relaxed the defects that come within 0.2 eV of setting a limit in a larger supercell, of 120 atoms whose images lie 16.6 Å apart, and corrected them likewise. That changed their energies by +0.21 eV for Te on Sc (+), +0.39 eV for interstitial Sb (3+), +0.06 eV for interstitial Sc (3+), −0.04 eV for the Te vacancy (2+), +0.32 eV for interstitial Sb (5+), +0.21 eV for interstitial Sb (4+, spin 1/2), +0.03 eV for Te on Sb (+), +0.26 eV for the Sc vacancy (3−), +0.03 eV for Sb on Te (−) and +0.11 eV for the Sb vacancy (3−). The results include those changes, while the structures and the other defects' energies are the first cell's. The first cell alone gave a p-type limit of −0.01 eV and an n-type limit of 0.42 eV. In our tests, doubling the cell once more moved such defects' pinning levels by 0.03 eV on average, either way, and by 0.16 at most.", "p-type limit: −0.12 eV, counted from the valence-band top into the gap, and so inside the band. Only with the Fermi level there would interstitial Sc (3+) and Te on Sc (+) cost nothing. By HSE06's edges that is too near the edge to tell whether p-type doping is hindered. This is with chemical potentials, counted from the elements at 0 K, of −3.51 eV for Sc, −0.23 eV for Sb and −0.06 eV for Te, in equilibrium with solid Sb₂Te₃ from the Materials Project and solid Sc₂Te₃ from the Materials Project.", "In that growth, with the Fermi level at the valence-band top, the formation energies, in the order in which the donors would pin it, are 0.37 eV for interstitial Sc (3+), 0.12 eV for Te on Sc (+), 0.47 eV for interstitial Sb (3+), 0.33 eV for the Te vacancy (2+), 0.28 eV for Te on Sb (+), 1.50 eV for interstitial Sb (5+), 1.26 eV for interstitial Sb (4+, spin 1/2), 2.19 eV for Sc on Te (5+), 1.10 eV for interstitial Sc (2+, spin 1/2), 2.55 eV for Sc on Te (3+), 2.85 eV for Sc on Te (2+, spin 1/2) and 3.05 eV for Sc on Te (+). Where a defect costs more at a greater charge, by these energies it never takes that charge with the Fermi level in the gap. Interstitial Sc (3+) has 6 Te at 2.89 Å.", "n-type limit: 0.34 eV, counted from the conduction-band bottom into the gap. With the Fermi level there, the Sc vacancy (3−) costs nothing. This is with chemical potentials, counted from the elements at 0 K, of −3.28 eV for Sc, 0.00 eV for Sb and −0.21 eV for Te, in equilibrium with elemental Sb, solid Sb₂Te₃ from the Materials Project and solid Sc₂Te₃ from the Materials Project.", "In that growth, with the Fermi level at the conduction-band bottom, the formation energies, in the order in which the acceptors would pin it, are −1.01 eV for the Sc vacancy (3−), −0.25 eV for Sb on Te (−), −0.55 eV for the Sb vacancy (3−), 0.13 eV for Te on Sc (3−), 0.59 eV for Te on Sc (2−, spin 1/2), 1.42 eV for the Te vacancy (2−), 2.45 eV for Sc on Te (3−), 2.15 eV for interstitial Te (2−), 1.15 eV for Te on Sc (−), 2.37 eV for Sc on Te (2−, spin 1/2), 1.37 eV for the Te vacancy (−, spin 1/2) and 2.33 eV for Sc on Te (−). Where a defect costs more at a greater charge, by these energies it never takes that charge with the Fermi level in the gap. Around the Sc vacancy (3−), its 6 nearest Te (at first 2.93 to 3.01 Å away) move about 0.1 Å outwards.", "Te on Sc (3+), Te on Sc (2+), Sc on Te (4+), Sb on Sc (2+) and Sb on Sc (+) are left out, since each doesn't hold that charge here, and takes electrons from the valence band or from distant atoms. Interstitial Te (−), Te on Sc (5−) and Te on Sc (4−) are left out, since each doesn't hold that charge here, and gives electrons to the conduction band or to distant atoms. Whether a defect holds a charge was tested only in PBEsol or r²SCAN, so a state that is left out might be held with the Fermi level between r²SCAN's band edge and HSE06's. The p-type limit lies beyond r²SCAN's own band edge, so such a state could pin the Fermi level sooner. A hole or an electron in a wide orbital that is made of a band's own states is taken to move with that band's edge from r²SCAN to HSE06. The formation energies above include that change, which is 0.17 eV for interstitial Sc (2+, spin 1/2), 0.25 eV for interstitial Sb (5+), 0.12 eV for interstitial Sb (4+, spin 1/2), 0.34 eV for the Te vacancy (2−), 0.17 eV for the Te vacancy (−, spin 1/2), 0.34 eV for Te on Sc (−), 0.34 eV for Sc on Te (3−) and 0.17 eV for Sc on Te (2−, spin 1/2)."]}, "run_times": {"this_property": ["Our DFT code, r²SCAN single point (20 atoms, 16 k-points): 10 s on 4 vCPUs (AMD EPYC).", "Our DFT code, r²SCAN single point (20 atoms, 108 k-points): 12 s on 16 vCPUs (AMD EPYC).", "Our DFT code, r²SCAN single point with band energies, 2 runs (20 atoms, 49 k-points): 12 s (bands at 19 k-points) and 15 s (bands at 39 k-points) on 16 vCPUs (AMD EPYC).", "Our DFT code, r²SCAN single point with band energies (20 atoms, 36 k-points, bands at 4 k-points): 14 s on 4 vCPUs (AMD EPYC).", "Our DFT code, HSE06 single point with band energies (20 atoms, 25 k-points, bands at 4 k-points): 2.4 min on 32 vCPUs (AMD EPYC).", "Our DFT code, r²SCAN DFPT Γ-point phonons, permittivity and Born charges with their ground state (20 atoms, 49 k-points, 196-point k-mesh for the density and further k-points of its own for the field's response): 9.3 min on 16 vCPUs (AMD EPYC).", "pydefect, finite-size charge corrections, 141 runs: 1 to 4 s each on 4 vCPUs, summing to 5.5 min.", "Its runs, timed or not, include those on the perfect crystal, and any on an element, but not those behind its hull of competing phases."]}}